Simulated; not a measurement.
{"formula": "La6MgGa", "space_group": "I4/mmm", "property": "magnetic ground state among collinear orders", "method": {"name": "r²SCAN", "program": "dft", "known_error": "On metals with no moment on V to Ni or in an f shell in our tests, it told rightly whether a magnet has a net moment or is an antiferromagnet in 4 of 7, gave moments to 7 of 18 that have no magnetic order, and made weak magnets' moments several times too large. Its competing phases and elements may have used any of our builds. Put on one zero, their energies agreed within 0.13 meV per atom in nine of ten, but about one magnetic run in fifty ended in another state."}, "notes": ["The moments are spins alone, and a site's is that within a sphere whose radius is about 0.4 of its atom's shortest bond.", "A label such as La2 counts that element's sites, in the structure's order.", "r²SCAN can give a metal moments that are too large, or that the real one lacks, and can choose the wrong order."], "caution": "Some of these results are doubtful; see the notes after them.", "structure": {"cell": {"a": 5.506, "c": 17.849}, "sites": [["La", "4e", 0, 0, 0.2503], ["La", "8g", 0, 0.5, 0.105], ["Mg", "2a", 0, 0, 0], ["Ga", "2b", 0, 0, 0.5]], "relaxed_in": "r²SCAN", "starting_structure": "a calculated one from the Alexandria database"}, "values": {"magnetic_order": "antiferromagnetic", "kind_of_order_is_decided_in_this_method": true, "net_moment_μB_per_formula_unit": 0.0, "site_moments_μB": {"La2": [0.29, -0.29], "Mg": [0.07, -0.07], "Ga": [0.06, -0.06]}, "list_of_orders": [{"order": "the ground state's order (spins opposed in none of the La2–La2 pairs at 3.86 Å and all at 5.12 Å)", "energy_meV_per_magnetic_atom": -49}, {"order": "spins opposed in all of the La2–La2 pairs at 3.86 Å and all at 5.12 Å", "energy_meV_per_magnetic_atom": -40}, {"order": "parallel spins (no moment on La)", "energy_meV_per_magnetic_atom": -2.5}, {"order": "no moments", "energy_meV_per_magnetic_atom": 0}]}, "ground_state": {"method": "r²SCAN", "program": "dft", "energy_above_hull_meV_per_atom": 33}, "notes_on_the_results": {"notes": ["By their coarse meshes of k-points, the list's energies can be several meV off.", "Spins are parallel out to 3.89 Å, and opposed in all of the La2–La2 pairs at 5.18 Å and in none at 5.40 Å. The spins form (001) layers 3.8 to 5.2 Å apart, two up and two down.", "This is the lowest state found from eight collinear starts. The list's distances and energies, per magnetic atom, are from rougher runs with fewer k-points, on the structure relaxed from parallel spins. With the two compared states relaxed and with the full k-points, this state lies 63 meV per magnetic atom below the state without moments. The atoms that count as magnetic here are 2/3 of the La."]}}